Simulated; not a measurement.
{"formula": "Er2Mg2Ru", "space_group": "I4/mmm", "property": "surface energy and work function", "of": {"face": "(0 0 1)", "termination": "Mg, with Er at 2.47 Å beneath it as cut"}, "method": {"name": "r²SCAN on a slab", "program": "our DFT code", "known_error": "In our r²SCAN tests, work functions were 0.2 eV too low on average and up to 0.7 (37 faces of 16 crystals), and five elements' mean surface energies within 21% of measurement; compounds' are untested."}, "notes": ["The surface stress is rough: in our test on one face of a metal, it went from 0.8 to 1.9 N/m with the mesh and the thickness.", "The cut breaks 35.0 Mg–Mg (3.07 Å) bonds per nm², for the two new faces together.", "The slab is bare and stoichiometric. A learned potential (PET-OMat) chose its cut and starting positions, from which r²SCAN relaxed it. A reconstruction may have been missed, and no other thickness was tried.", "The remaining notes are on the crystal's structure and ground state.", "Er is calculated as trivalent, with its 4f electrons held in the core, so their moment and levels are left out. Its PAW file is pslibrary's, regenerated with an added f projector that was set by agreement with VASP."], "values": {"surface_energy_J_per_m2": 0.81, "work_function_eV": 3.2, "tensile_surface_stress_averaged_over_directions_N_per_m": 1.0, "outer_atoms_move_out_from_slab_middle_A": {"Mg": -0.04}}, "structure": {"cell": {"a": 3.38, "c": 20.193}, "sites": [["Er", "4e", 0, 0, 0.4201], ["Mg", "4e", 0, 0, 0.2021], ["Ru", "2a", 0, 0, 0]], "relaxed_in": "r²SCAN", "starting_structure": "a calculated one from the Materials Project", "slab": {"atoms": 10, "thickness_A": 20.2, "surface_cell": {"a": 3.38, "b": 3.38, "gamma": 90.0}}}, "ground_state": {"method": "r²SCAN", "program": "our DFT code", "energy_above_hull_meV_per_atom": 0, "magnetic_order_without_4f_moments": "none"}, "notes_on_the_results": {"notes": ["Another cut of this face gives 0.81 J/m², as the mean of its two sides."]}, "run_times": {"this_property": ["The learned potential PET-OMat, first guess at the structure, which DFT may not use (5 atoms): 10 s on 4 vCPUs (AMD EPYC).", "The learned potential PET-OMat, screening and relaxations of candidate slabs, 3 runs (at most 112 atoms): from 32 s (1 face) to 2.7 min (14 faces) on 16 vCPUs, summing to 3.8 min.", "Our DFT code, r²SCAN relaxation in a fixed cell, 6 runs (cell with vacuum): from 10 s (10 atoms, 121 k-points, 4 steps) to 3.7 min (50 atoms, 24 k-points, 6 steps) on 16 vCPUs, summing to 10 min.", "Our DFT code, r²SCAN single point, 5 runs: from 30 s (10 atoms, 256 k-points, cell with vacuum) to 95 s (5 atoms, 1,920 k-points) on 4 vCPUs (Intel Xeon), summing to 5.0 min.", "Our DFT code, r²SCAN single point, 6 runs: from 24 s (10 atoms, 880 k-points) to 4.2 min (50 atoms, 40 k-points, cell with vacuum) on 16 vCPUs, summing to 11 min.", "Together these used 7.0 vCPU-hours.", "These runs were for 6 cuts of its faces together."]}}